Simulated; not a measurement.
{"formula": "Yb2MgRuO6", "space_group": "R-3", "property": "electric field gradients and quadrupole couplings", "method": {"name": "r²SCAN", "program": "dft", "known_error": "In our tests on 74 crystals, none a known magnet or with a U, 83 quadrupole couplings lay typically 10% from the measured ones, but small ones can be far off, and in four salts with nearly degenerate d orbitals Fe's Mössbauer splittings were mostly 1.6 to 3 times too large."}, "notes": ["The gradients are for atoms at rest. Vzz is the tensor's principal value of largest size. A coupling is the size of eQVzz/h, for the isotope's tabulated quadrupole moment Q (Stone, IAEA, INDC(NDS)-0833, 2021).", "Spin–orbit coupling is left out, which can move the gradients at and beside Yb. In our tests it moved some heavy elements' by next to nothing, and Bi's in Bi₂Se₃ by over half.", "The gradients are those of the magnetic state, whose order, uneven filling of the orbitals or slight distortion can give a site a gradient or an asymmetry that the structure's symmetry forbids. Where it makes a site's atoms differ, the largest is given. An NQR line leaves out the hyperfine field of that order, which would split it.", "The remaining notes are on the crystal's structure and ground state.", "r²SCAN binds trivalent Yb too weakly, by about 0.6 eV for each Yb atom beyond its usual error, and divalent YbCl₂ by 0.4, in our tests against measurement. It also puts Yb's filled 4f levels too high, which narrows the gap of a compound of divalent Yb or closes it.", "Beside the open 4f shell of trivalent Ce, Eu or Yb, the gap in r²SCAN usually opens at the 4f levels, and was 4 to 8 times too narrow in our tests on five oxides.", "The magnetic orders were compared without spin–orbit coupling, which is strong on Ru, and can change which is lowest.", "r²SCAN can choose the wrong magnetic order, or give one to a crystal that really has none."], "values": {"sites": {"Yb": {"Vzz_1e21_V_per_m2": null}, "Mg": {"Vzz_1e21_V_per_m2": 0.74, "asymmetry": 0.04, "Vzz_axis": "along c", "isotope": "25Mg", "quadrupole_coupling_size_MHz": 3.55, "highest_NQR_line_MHz": 1.07}, "Ru": {"Vzz_1e21_V_per_m2": -8.4, "asymmetry": 0.04, "isotope": "101Ru", "quadrupole_coupling_size_MHz": 93.5, "highest_NQR_line_MHz": 28.0}, "O": {"Vzz_1e21_V_per_m2": 5.43, "asymmetry": 0.35, "isotope": "17O", "quadrupole_coupling_size_MHz": 3.36, "highest_NQR_line_MHz": 0.985}}}, "structure": {"cell": {"a": 5.522, "c": 13.058}, "sites": [["Yb", "6c", 0, 0, 0.2708], ["Mg", "3a", 0, 0, 0], ["Ru", "3b", 0, 0, 0.5], ["O", "18f", 0.0182, 0.4089, 0.2532]], "relaxed_in": "r²SCAN", "starting_structure": "a calculated one from the Alexandria database"}, "ground_state": {"method": "r²SCAN", "program": "dft", "energy_above_hull_meV_per_atom": 75, "magnetic_order": "antiferromagnetic"}, "notes_on_the_results": {"notes": ["In 10²¹ V/m², Vzz comes out as +19.0 (asymmetry 0.03) at Yb. That isn't given as a value, since the f shell may be partly filled, and this calculation can't be relied on for which of its orbitals are filled."]}, "run_times": {"this_property": ["r²SCAN single point with electric field gradients (20 atoms, 500 k-points, spin-polarised): 5.7 min on 16 vCPUs (AMD EPYC)."]}}